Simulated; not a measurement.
{"fragment": "iPr-dad", "formula": "C8H16N2", "abbreviations": {"iPr-dad": "1,4-diisopropyl-1,4-diazabutadiene, C8H16N2"}, "face": "δ-Ni₂Si(100)", "about": "Part of a network of reactions for the thermal atomic layer deposition of Ni2Si on itself. The slab was cut from the crystal at rev-vdW-DF2's lattice (a = 5.016, b = 3.715, c = 7.040 Å), and is 6.9 Å thick, with its lowest 44% of atoms held and Ni outermost. In rev-vdW-DF2 it had the lowest surface energy, by only 1 to 3%, of 57 endings of 9 low-index faces that aren't polar, each in its smallest cell, at chemical potentials midway between those of the film's equilibria with its two neighbouring solids. In rev-vdW-DF2's tests of this slab with Cl, CO and an adatom, a finer k-mesh than the energies' moved an energy of adsorption by up to 0.007 eV (0.5%), a wider cell (where the site was the same) by 0.009 eV (0.7%), and more held layers by 0.07 eV (5.0%), where the percentages are of those energies' mean size. The film is taken to be this form of the crystal, though it may grow in another, or be amorphous.", "method": "Plane-wave PAW DFT. rev-vdW-DF2 made the structures and vibrations, from starts that learned potentials proposed, and r²SCAN+rVV10, optB88-vdW and RPBE are single points on those structures. optB88-vdW is close kin to rev-vdW-DF2, so their agreement shows little, and RPBE has no dispersion, so it binds large fragments too weakly. A star marks what is adsorbed. Each fragment is alone in its cell on a clean face, where a film that grows is crowded and rough. Energies are electronic, with no zero-point energy unless they say so. The slab is Ni72Si36, with its lowest 48 atoms held, in a cell of 1.57 nm² by 25 Å, with a dipole correction. Its k-mesh is 2×2 shifted for structures and 2×2 shifted for energies, which are extrapolated from a Gaussian smearing of 0.2 eV. Each energy had a search for lower electronic states. rev-vdW-DF2's also tested for a magnet, and the other methods have spin only where it found one. Free molecules and solids were relaxed in rev-vdW-DF2 too, in cells and meshes of their own, and each method has one cutoff for them and the slab. Atoms count as bonded within 1.22 times the sum of their covalent radii plus 0.1 Å, and hollows of different stacking aren't told apart. Wavenumbers are with the slab held still, so by the reduced mass the stretch of a bond to one of its atoms is too low, by up to about half where that atom is much the lighter.", "search": "The learned potential PET-MAD relaxed 112 starts, which were made by docking it at random sites. It then tried 96 changes to the lowest. Another learned potential relaxed 144 more starts. DFT relaxed 4 of the proposed structures.", "known_errors": ["Against 9 binding energies of H, O and small molecules on Ru, Rh and Ir, derived from measurements, the mean absolute error was 0.33 eV (29% of the mean size) in rev-vdW-DF2, 0.49 (43%) in r²SCAN+rVV10, 0.33 (29%) in optB88-vdW and 0.29 (25%) in RPBE. In rev-vdW-DF2, all of them were too strong. RPBE's error is mostly that of NH₃ and two alkanes, which it binds too weakly or not at all. In rev-vdW-DF2, 7 differences between them of over 0.2 eV (0.61 on average) were 25% off, and 100% had the right sign. So rev-vdW-DF2 missed our pass mark (0.2 eV and 25%, with differences under 50% off and 85% right in sign). Trends between faces are barely tested. No measured case had a halogen, a precursor or a large ligand, or was on Mo or a compound.", "A random 75 early fragments were searched again, about three times as hard and from another seed. In rev-vdW-DF2 that found a state over 0.1 eV lower (3% of a mean formation energy) in 6 of them, by at most 0.8 eV. The larger ones among them had had about 50 to 65 starts on PET-MAD, where later ones have 112."], "adsorption_energy_eV": {"reaction": "iPr-dad(g) → iPr-dad*", "rev-vdW-DF2": -2.68, "r²SCAN+rVV10": -3.12, "optB88-vdW": -2.63, "RPBE": -0.35, "range": "2.77 eV, 126% of their mean size (0.49 eV without RPBE)", "signs": "agree"}, "formation_energy_eV": {"reaction": "8 CH4(g) + 2 NH3(g) → iPr-dad* + 11 H2(g)", "rev-vdW-DF2": 5.61, "r²SCAN+rVV10": 6.28, "optB88-vdW": 5.55, "RPBE": 9.25, "range": "3.70 eV, 55% of their mean size (0.73 eV without RPBE)", "signs": "agree"}, "desorption": {"about": "Whole, by detailed balance with an ideal gas, assuming that every collision sticks with no barrier, on 15 sites a nm². It may react sooner. The adsorbate's atoms vibrate harmonically on a rigid slab, with imaginary modes and those under 50 cm⁻¹ raised to that, which understates the entropy of what is loosely bound.", "°C": [200, 300, 400], "rev-vdW-DF2_zero_point_change_on_adsorbing_eV": 0.03, "free_energy_of_adsorption_at_10_Pa_eV": {"rev-vdW-DF2": [-1.11, -0.78, -0.46], "r²SCAN+rVV10": [-1.55, -1.22, -0.9], "optB88-vdW": [-1.06, -0.74, -0.42]}, "log10_rate_constant_per_s": {"rev-vdW-DF2": [-7.9, -3.1, 0.3], "r²SCAN+rVV10": [-12.6, -7.0, -3.0], "optB88-vdW": [-7.4, -2.7, 0.6], "range": [5.2, 4.3, 3.6]}, "unbound_at_this_structure_or_too_weakly_bound_for_a_rate_in": ["RPBE"]}, "in_rev-vdW-DF2": {"bonded": "N to 1 Ni and 1 Si (×2); C to 1 Ni (×2)", "bonds_to_the_slab_Å": {"N11–Si(s)": [1.88], "N11–Ni(s)": [1.99], "C12–Ni(s)": [2.01], "C14–Ni(s)": [2.01], "N16–Si(s)": [1.89], "N16–Ni(s)": [1.99]}, "own_bonds_Å": {"C1–C5": 1.52, "C5–C7": 1.53, "C5–N11": 1.51, "N11–C12": 1.4, "C12–C14": 1.48, "C14–N16": 1.4, "N16–C17": 1.5, "C17–C19": 1.52, "C17–C23": 1.53}, "bader_charge_e": -1.18, "bader_charges_e": {"C1": 0.01, "C5": 0.3, "C7": 0.02, "N11": -1.29, "C12": 0.28, "C14": 0.28, "N16": -1.29, "C17": 0.3, "C19": 0.01, "C23": 0.02}, "work_function_eV": {"clean": 4.96, "with_it": 4.02}, "d_band_centre_of_the_bonded_atoms_when_clean_eV": -1.34, "largest_move_of_a_slab_atom_Å": 0.21, "wavenumbers_cm-1": "60 63 73 84 90 106 188 203 211 220 225 243 250 253 280 326 355 388 405 418 508 509 556 590 634 705 801 812 863 894 901 906 912 924 930 946 1063 1103 1111 1112 1137 1151 1160 1223 1294 1297 1340 1343 1353 1358 1362 1364 1376 1389 1417 1421 1427 1431 1439 1443 1448 1451 2915 2916 2926 2927 2933 2935 2986 2987 2999 3002 3003 3008 3009 3013 3014 3024", "poses_and_their_eV_above_it_on_the_structures_mesh": [["N to 1 Ni and 1 Si (×2); C to 1 Ni (×2)", 0.0], ["N to 1 Ni; C to 1 Ni; N to 1 Ni and 1 Si", 0.19], ["N to 1 Ni; C to 1 Ni; N to 1 Ni and 1 Si", 0.2], ["N to 2 Ni (×2); C to 1 Ni (×2)", 0.31]], "structure_Å": "C1 0.00 0.00 2.86; H2 0.75 0.46 2.19; H3 -0.28 0.73 3.63; H4 0.48 -0.85 3.36; C5 -1.20 -0.51 2.06; H6 -0.84 -1.32 1.40; C7 -2.31 -1.06 2.95; H8 -2.69 -0.28 3.63; H9 -3.14 -1.45 2.34; H10 -1.92 -1.89 3.57; N11 -1.81 0.50 1.13; C12 -2.04 1.79 1.61; H13 -1.45 2.03 2.51; C14 -3.29 2.58 1.61; H15 -3.33 3.22 2.51; N16 -4.56 2.23 1.13; C17 -5.74 2.36 2.06; H18 -6.61 2.34 1.40; C19 -5.78 3.66 2.86; H20 -5.67 4.53 2.20; H21 -6.75 3.73 3.36; H22 -5.00 3.70 3.65; C23 -5.77 1.12 2.95; H24 -5.77 0.20 2.33; H25 -6.68 1.12 3.56; H26 -4.90 1.09 3.62; Si(s) -2.07 -0.09 -0.64; Ni(s) -0.77 1.81 0.06; Ni(s) -3.82 3.74 0.06; Si(s) -4.98 1.75 -0.64"}, "run_times": ["a search for a fragment's poses with the learned potential PET-MAD (134 atoms): 1,245 s on 16 vCPUs (AMD EPYC).", "relaxations with a learned potential, and not DFT (134 atoms): 30 s on one shared H100.", "rev-vdW-DF2 relaxation of a slab, 5 runs (108 to 134 atoms): 70 to 1,063 s each on 16 vCPUs (AMD EPYC, Intel Xeon).", "rev-vdW-DF2 single point on a slab, with a search for lower electronic states, 3 runs (108 to 134 atoms): 65 to 739 s each on 16 vCPUs (AMD EPYC).", "r²SCAN+rVV10 single point on a slab, with a search for lower electronic states, 2 runs (108 to 134 atoms): 251 to 272 s each on 16 vCPUs (AMD EPYC).", "optB88-vdW single point on a slab, with a search for lower electronic states, 2 runs (108 to 134 atoms): 56 to 76 s each on 16 vCPUs (AMD EPYC).", "RPBE single point on a slab, with a search for lower electronic states, 2 runs (108 to 134 atoms): 69 to 70 s each on 16 vCPUs (AMD EPYC).", "rev-vdW-DF2 force constants of an adsorbate by finite differences in the DFT code, 5 runs (134 atoms): 1,050 to 3,292 s each on 16 vCPUs (AMD EPYC, Intel Xeon)."]}